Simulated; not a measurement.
{"property": "XPS core-level shifts at a defect", "host": "bixbyite Sc₂O₃", "formula": "Sc2O3", "space_group": "Ia-3", "defect": "an interstitial H", "symbol": "H_i(-1)", "charge": -1, "series": ["Core-level shifts of the host's atoms around an interstitial guest in bixbyite Sc₂O₃"], "method": "Every value is calculated by DFT, and not measured, in the plane-wave PAW program VASP 6.6.1. The cell has 160 sites, on a lattice from r²SCAN in our DFT code, with one mean-value k-point, a cutoff of 410 eV and the PAW files H, O and Sc_sv. The start is the lowest state of this charge in an earlier search of many sites, shapes and spins, in r²SCAN and HSE06. Its relaxation is in the meta-GGA r²SCAN, as a closed shell. That state's bonds, charges and core levels are used to choose at most three atoms, within 5.5 Å of the defect. On that structure, r²SCAN, the screened hybrid HSE06 and the GGA PBEsol give each one's binding energy as the difference of two total energies (ΔSCF), without and with a whole core hole. Its electron leaves the cell, the valence electrons relax, and the atoms and the other core electrons are held. The hole has no spin, and there is no spin–orbit coupling. Such an energy holds a constant of the PAW file, so only its shift is given, from a reference in the same supercell. Our own code aligns each cell with the perfect one by its far atoms' core levels, and takes out the potential of a charged defect's images, as Kumagai and Oba's point charges (Phys. Rev. B 89, 195205) in the crystal's calculated static permittivity. Bader charges are from critic2, with the smooth valence density summed in the whole density's basins, so they can differ from all-electron ones. The warm-ups start from neutral atoms' density, which in a charged cell draws a harmless warning from VASP's mixer (BRMIX).", "definitions": "A positive shift is to a higher binding energy. It's that between two peaks of one sample, with one Fermi level, in the limit of few defects. A defect that moves the Fermi level also moves all the peaks together, which isn't counted. A charged defect's own potential is counted, with no screening by free carriers or by a nearby defect of the other sign. The initial-state part is from the Kohn–Sham core level in the ground state, and the screening part is the rest, which is negative where the electrons screen the hole better than at the reference. The final state is the one that an SCF with a closed shell reached, and there are no satellites, widths or intensities. Few atoms lie beside a dilute defect, so a shift doesn't show that its peak could be seen. A small v is a vacancy.", "lab_check": "This method missed its lab check, whose mark was a mean miss of 25%. On 36 shifts of a host's atom with one or two known bonds changed, r²SCAN's mean miss was 0.63 eV, or 56% of the measured shifts' mean size (59% in HSE06 and 52% in PBEsol). Of the 34 that were measured at 0.3 eV or more, it gave 33 the right sign and 1 almost no shift, but it gave the smaller shift of Si–H in silicon the wrong sign. All are lines of O, C, Si, Ge or As, so no metal's line was checked, and none was measured at a lone defect in a bulk crystal. They are of the same bond at a surface, at an interface or in a film, where its strain, screening and charge differ. Our shift was too large in 13 of the 14 where our defect was charged (mostly O–H), and too small in 15 of the 22 where it was neutral. On 6 shifts between two forms of a guest, mostly in heavily doped or implanted samples, r²SCAN's mean miss was 2.55 eV (89%), with every sign right. Most of that miss is from two shifts in SiO₂ between forms of opposite charge, which it made about 2.5 times too large.", "known_error": "In our tests in r²SCAN, a cell about twice as large moved 35 shifts at 16 charged defects by a mean 0.02 eV (1.5% of their mean size) and at most 0.08, and 12 shifts at 6 neutral ones by a mean 0.04 eV (6%) and at most 0.15, at a deep defect in silicon. A cutoff of 600 eV with harder PAW files for the light elements moved 20 shifts by a mean 0.01 eV (0.7%). Like atoms' core levels in the perfect cells differ by up to 0.04 eV, and mostly by under 0.01, so a shift of under 0.1 eV means little. Searching 61 defects again, with three times the random moves, found a lower state at 7 of their 183 stable charges (4%).", "notes": ["H has no core level."], "lines": [{"line": "Sc 2p", "atom": "Sc2", "which": "the Sc whose bonds the defect changes most, or one of several such, which is on or near a site of its own, 2.1 Å from the nearest part of the defect", "neighbours_in_r²SCAN": "6 O at 2.07 to 2.26 Å and 1 H at 2.10 Å", "Bader_charge_in_r²SCAN_e": 2.06, "against": "the line of Sc on the same kind of site in the perfect crystal", "shift_eV": {"r²SCAN": -0.39, "HSE06": -0.44, "PBEsol": -0.39}, "shift_from_the_mean_line_of_all_its_sites_eV": {"r²SCAN": -0.41, "HSE06": -0.47, "PBEsol": -0.41}, "agreement_between_methods": "The three methods agree on the sign. They span 0.05 eV, or 12% of their mean size.", "parts_in_r²SCAN_eV": {"initial_state": -0.19, "screening": -0.2}, "alignment_and_images_included_in_r²SCAN_eV": -0.18, "reference_sites_in_r²SCAN": [{"share": 0.25, "neighbours": "6 O at 2.12 Å", "Bader_charge_e": 2.08, "shift_from_the_mean_eV": 0.07}, {"is_this_atom's": true, "share": 0.75, "neighbours": "6 O at 2.08 to 2.16 Å", "Bader_charge_e": 2.07, "shift_from_the_mean_eV": -0.02}]}, {"line": "O 1s", "atom": "O6", "which": "of the O at and around the defect, the one with the largest initial-state shift, which is on or near a site of its own, 2.3 Å from the nearest part of the defect", "neighbours_in_r²SCAN": "4 Sc at 2.03 to 2.14 Å", "Bader_charge_in_r²SCAN_e": -1.36, "against": "the line of O in the perfect crystal", "shift_eV": {"r²SCAN": -0.36, "HSE06": -0.37, "PBEsol": -0.31}, "agreement_between_methods": "The three methods agree on the sign. They span 0.06 eV, or 17% of their mean size.", "parts_in_r²SCAN_eV": {"initial_state": -0.34, "screening": -0.02}, "alignment_and_images_included_in_r²SCAN_eV": -0.18, "reference_sites_in_r²SCAN": [{"neighbours": "4 Sc at 2.08 to 2.16 Å", "Bader_charge_e": -1.38}]}, {"line": "Sc 2p", "atom": "Sc19", "which": "of the Sc at and around the defect, the one with the largest initial-state shift, which is on or near a site of its own, 4.1 Å from the nearest part of the defect", "neighbours_in_r²SCAN": "6 O at 2.03 to 2.13 Å", "Bader_charge_in_r²SCAN_e": 2.07, "against": "the line of Sc on the same kind of site in the perfect crystal", "shift_eV": {"r²SCAN": -0.35, "HSE06": -0.37, "PBEsol": -0.34}, "shift_from_the_mean_line_of_all_its_sites_eV": {"r²SCAN": -0.28, "HSE06": -0.28, "PBEsol": -0.27}, "agreement_between_methods": "The three methods agree on the sign. They span 0.03 eV, or 8% of their mean size.", "parts_in_r²SCAN_eV": {"initial_state": -0.36, "screening": 0.01}, "alignment_and_images_included_in_r²SCAN_eV": -0.16, "reference_sites_in_r²SCAN": [{"is_this_atom's": true, "share": 0.25, "neighbours": "6 O at 2.12 Å", "Bader_charge_e": 2.08, "shift_from_the_mean_eV": 0.07}, {"share": 0.75, "neighbours": "6 O at 2.08 to 2.16 Å", "Bader_charge_e": 2.07, "shift_from_the_mean_eV": -0.02}]}], "structure_in_r²SCAN": {"shape": "One H lies between the sites, with 4 Sc at 2.10 to 2.27 Å and 6 O at 2.33 to 2.44 Å.", "largest_force_eV_per_Å": 0.03, "triplet_above_the_closed_shell_at_this_structure_and_k_point_eV": 4.08, "nearest_and_most_shifted_atoms": {"columns": "atom, x, y and z (Å from the defect's middle), Bader charge (e), and initial-state shift (eV; O 1s and Sc 2p) from its own site in the perfect crystal, or for one of the defect's own atoms from its reference", "rows": ["H1 0.000 0.000 0.000 -0.60 –", "Sc2 1.337 -1.296 0.964 +2.06 -0.19", "Sc3 0.963 1.337 -1.297 +2.06 -0.19", "Sc4 -1.297 0.964 1.337 +2.06 -0.19", "Sc5 -1.313 -1.313 -1.313 +2.07 -0.08", "O6 -0.102 -0.546 2.263 -1.36 -0.34", "O7 2.263 -0.100 -0.545 -1.36 -0.34", "O8 -0.546 2.263 -0.101 -1.36 -0.34", "O9 -0.111 -2.433 0.010 -1.37 -0.24", "O10 0.009 -0.111 -2.434 -1.37 -0.24", "O11 -2.434 0.010 -0.111 -1.37 -0.24", "O12 2.558 0.008 2.199 -1.39 -0.19", "O13 0.006 2.198 2.559 -1.39 -0.19", "O14 2.198 2.559 0.007 -1.39 -0.19", "Sc15 0.685 3.532 1.049 +2.07 -0.25", "Sc16 1.049 0.686 3.532 +2.07 -0.25", "Sc17 3.544 -1.422 -1.412 +2.07 -0.36", "Sc18 -1.413 3.545 -1.422 +2.07 -0.35", "Sc19 -1.422 -1.412 3.545 +2.07 -0.36", "O20 2.567 2.109 -2.685 -1.38 -0.32", "O21 -2.685 2.568 2.109 -1.38 -0.32"]}, "primitive_cell_Å": ["4.9169 4.9169 4.9169", "4.9169 -4.9169 -4.9169", "-4.9169 4.9169 -4.9169"], "supercell_matrix": [[1, 2, 1], [-2, -1, -1], [-1, 0, 1]], "nearest_image_Å": 13.9}, "run_times": ["r²SCAN relaxation in VASP, with core levels and a triplet's single point (161 atoms): 1,660 s on 16 vCPUs (AMD EPYC).", "r²SCAN relaxation of the perfect cell in VASP, with core levels (160 atoms): 527 s on 16 vCPUs (AMD EPYC).", "r²SCAN single point in VASP, and its Bader charges in critic2, 2 runs (160 to 161 atoms): 238 to 313 s each on 16 vCPUs (AMD EPYC).", "r²SCAN single points without a core hole and with each, in VASP, from a semilocal warm-up, 3 runs (160 to 161 atoms): 602 to 1,982 s each on 16 vCPUs (AMD EPYC).", "HSE06 single point without a core hole, in VASP, from a semilocal warm-up, 2 runs (160 to 161 atoms): 1,832 to 1,892 s each on 16 vCPUs (AMD EPYC, Intel Xeon).", "HSE06 single point with a core hole, in VASP, from a semilocal warm-up, 6 runs (160 to 161 atoms): 1,684 to 2,953 s each on 16 vCPUs (AMD EPYC).", "PBEsol single points without a core hole and with each, in VASP, from a semilocal warm-up, 3 runs (160 to 161 atoms): 610 to 1,532 s each on 16 vCPUs (AMD EPYC).", "PBEsol single point without a core hole, in VASP, from a semilocal warm-up (160 atoms): 157 s on 16 vCPUs (AMD EPYC)."]}